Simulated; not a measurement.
{"formula": "C13H14Cl2N4OZn", "space_group": "P2/c", "property": "relaxed structure and formation energy", "method": {"name": "r²SCAN+rVV10", "program": "dft", "known_error": "On molecular and organic crystals with hydrogen in our tests, none with a Hubbard U, it put 14 formation energies 0.1 eV per atom below their measured enthalpies, and made volumes 5% too small, on average. Its competing phases and elements may have used any of our builds. Put on one zero, their energies agreed within 0.13 meV per atom in nine of ten, but about one magnetic run in fifty ended in another state."}, "notes": ["The hull is built from a list of measured and predicted phases of these elements, in the same method. Most of those were relaxed by a learned potential and then loosely by DFT, which in a few left the potential's cell as it was.", "The formation energy leaves out zero-point energy, which matters with so much hydrogen, and in our tests those of compounds rich in N–H bonds lay 0.06 to 0.19 eV per atom below their measured enthalpies.", "An organic compound can lie far above the hull and still keep, since its bonds change only over high barriers.", "The groups are judged by their atoms' distances, and leave out bonds to metals.", "A label such as C1 counts that element's sites, in the structure's order.", "The formation energy is relative to hcp Zn, graphite, O₂ molecules, N₂ molecules, H₂ molecules and Cl₂ molecules.", "Our list of phases has no other structure of this formula, so none was compared.", "The gap in r²SCAN+rVV10 is typically 20 to 30% too narrow, by our tests."], "structure": {"cell": {"a": 12.149, "b": 4.562, "c": 15.003, "beta": 122.18}, "sites": [["Zn", "2e", 0, 0.0278, 0.25], ["C", "2f", 0.5, 0.3362, 0.25], ["C", "4g", 0.1724, 0.367, 0.4446], ["C", "4g", 0.242, 0.3596, 0.3283], ["C", "4g", 0.2688, 0.4346, 0.0104], ["C", "4g", 0.2724, 0.3248, 0.1067], ["C", "4g", 0.3402, 0.4423, 0.8889], ["C", "4g", 0.3528, 0.3362, 0.9807], ["O", "2f", 0.5, 0.6099, 0.25], ["N", "4g", 0.1585, 0.2689, 0.3551], ["N", "4g", 0.3916, 0.18, 0.1835], ["H", "4g", 0.1027, 0.2855, 0.4629], ["H", "4g", 0.1923, 0.1703, 0.0823], ["H", "4g", 0.2268, 0.2686, 0.2561], ["H", "4g", 0.2532, 0.4913, 0.6433], ["H", "4g", 0.4039, 0.3702, 0.8631], ["H", "4g", 0.3978, -0.0423, 0.1868], ["H", "4g", 0.4279, 0.1778, 0.0295], ["Cl", "4g", 0.0599, 0.1756, 0.6463]], "relaxed_in": "r²SCAN+rVV10", "before_relaxation": {"source": "a measured one from the Crystallography Open Database", "space_group": "P2/c", "cell": {"a": 12.198, "b": 4.678, "c": 15.394, "beta": 122.3}, "sites": [["Zn", "2e", 0, 0.0575, 0.25], ["C", "2f", 0.5, 0.3543, 0.25], ["C", "4g", 0.173, 0.3843, 0.4442], ["C", "4g", 0.2413, 0.3942, 0.3308], ["C", "4g", 0.2696, 0.4291, 0.0109], ["C", "4g", 0.2741, 0.3357, 0.1069], ["C", "4g", 0.3386, 0.4178, 0.8918], ["C", "4g", 0.3528, 0.3264, 0.9835], ["O", "2f", 0.5, 0.619, 0.25], ["N", "4g", 0.1574, 0.2978, 0.355], ["N", "4g", 0.3935, 0.2007, 0.1835], ["H", "4g", 0.116, 0.3152, 0.4618], ["H", "4g", 0.2033, 0.2037, 0.0873], ["H", "4g", 0.2331, 0.3308, 0.2704], ["H", "4g", 0.26, 0.4982, 0.6375], ["H", "4g", 0.3944, 0.3521, 0.8723], ["H", "4g", 0.3972, 0.0171, 0.187], ["H", "4g", 0.4178, 0.1973, 0.0257], ["Cl", "4g", 0.0617, 0.1435, 0.6508]]}}, "values": {"formation_energy_eV_per_atom": -0.247, "energy_above_hull_meV_per_atom": 174, "cohesive_energy_eV_per_atom": 4.8, "band_gap_eV": 3.64, "gap_is_direct": true, "least_direct_gap_eV": 3.64, "density_g_per_cm3": 1.79, "volume_Å3_per_atom": 10.05, "magnetic_order": "none", "covalent_groups_of_non_metals_per_formula_unit": {"C13H14N4O": 1}, "dimensions_of_bonding": 1, "is_polar": false, "nearest_neighbours_Å": {"N–H": 1.02, "C–H": 1.08, "C–O": 1.25, "C–N": 1.34, "C–C": 1.38, "Zn–N": 2.04, "Zn–Cl": 2.24}, "neighbours": {"Zn": "2 N at 2.04 Å and 2 Cl at 2.24 Å [ZnN₂Cl₂ tetrahedron, angles 102 to 131°]", "C1": "1 O at 1.25 Å and 2 N at 1.36 Å", "C2 and C3": "1 H at 1.08 to 1.09 Å, 1 N at 1.34 Å and 1 C at 1.38 to 1.39 Å (N–C–C 122 to 123°)", "C4": "3 C (2 at 1.39 and 1 at 1.51 Å)", "C5": "2 H at 1.09 and 1.10 Å (106° apart), 1 N at 1.44 Å and 1 C at 1.51 Å (N–C–C 115°)", "C6 and C7": "1 H at 1.08 to 1.09 Å and 2 C at 1.38 to 1.39 Å (C–C–C 119 to 120°)", "O": "1 C at 1.25 Å", "N1": "2 C at 1.34 Å (119° apart) and 1 Zn at 2.04 Å", "N2": "1 H at 1.02 Å and 2 C at 1.36 and 1.44 Å (C–N–C 121°)", "H1, H2, H3, H4, H5 and H7": "1 C at 1.08 to 1.10 Å", "H6": "1 N at 1.02 Å, facing 1 O at 1.92 Å (N–H···O 149°)", "Cl": "1 Zn at 2.24 Å"}, "lowest_mixture_of_other_formulas": [{"formula": "C", "share_of_atoms": 0.371}, {"formula": "NH4Cl", "space_group": "P-43m", "share_of_atoms": 0.286, "formation_energy_eV_per_atom": -0.706, "structure_is_from": "the Materials Project"}, {"formula": "Zn2(NH3)2(NH2)3Cl", "space_group": "P2_12_12", "share_of_atoms": 0.191, "formation_energy_eV_per_atom": -0.512, "structure_is_from": "OQMD"}, {"formula": "NH3·H2O", "space_group": "Pbca", "share_of_atoms": 0.133, "formation_energy_eV_per_atom": -0.675}, {"formula": "ZnO", "space_group": "P6_3mc", "share_of_atoms": 0.019, "formation_energy_eV_per_atom": -1.665, "structure_is_from": "the Materials Project"}], "energy_above_that_mixture_meV_per_atom": 174}, "measured": ["Measured at 100 K: a = 12.198 Å, b = 4.678 Å, c = 15.394 Å and β = 122.30° (Banerjee et al., Crystal Growth & Design, 2012; COD 4506976). The relaxed volume is 5.2% smaller. In the measured cell, the relaxed fractional coordinates put every atom but H within 0.17 Å of its measured place, and every H within 0.35 Å. A measured place of H is often rough, above all where it was found with X-rays, which hardly see H and put it too near the atom that it is bonded to."], "notes_on_the_results": {"notes": ["DFT reaches this structure both by itself and after a learned potential has taken the relaxation's first steps. No distortion of lower symmetry was looked for, except any that an order of spins or orbitals brings, so the crystal may be unstable against one.", "Its volume ends 5% smaller than in the measured structure from which it began. The calculation leaves out thermal and zero-point expansion.", "The strongest bonds, judged by their lengths, form chains, and the shortest contact between those is O–H at 1.92 Å. Between atoms other than H it is O–N at 2.84 Å.", "No moments survive from a start with parallel spins.", "The band gap is direct, at a point near k = (0, 0.06, 0). Here k is in the reciprocal axes of the conventional cell."]}, "run_times": {"relaxation_and_ground_state": ["The learned potential PET-MAD, first guess at the structure, which DFT may not use (70 atoms): 39 s on 4 vCPUs (Intel Xeon).", "r²SCAN+rVV10 single point, 2 runs (70 atoms, 16 k-points, spin-polarised): 17 to 19 s each on 16 vCPUs (AMD EPYC).", "r²SCAN+rVV10 relaxation, 4 runs (70 atoms): from 20 s (15 k-points, 8 steps) to 41 s (16 k-points, 12 steps) on 16 vCPUs (AMD EPYC), summing to 1.8 min.", "r²SCAN+rVV10 single point with band energies, 3 runs (70 atoms, 16 k-points): from 14 s (bands at 9 k-points) to 23 s (bands at 44 k-points) on 16 vCPUs (AMD EPYC), summing to 53 s.", "Together these used 55 vCPU-minutes."]}}